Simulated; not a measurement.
{"formula": "EuFe4Al8", "space_group": "I4/mmm", "property": "relaxed structure and formation energy", "method": {"name": "r²SCAN", "program": "dft", "known_error": "On magnetic metals in our tests, it missed measured formation enthalpies by 0.08 eV per atom and volumes by 2% on average. Its competing phases and elements may have used one too. Put on one zero, their energies agreed within 0.13 meV per atom in nine of ten, but about one magnetic run in fifty ended in another state."}, "notes": ["A learned potential took the relaxation's first steps, and DFT finished it. No distortion of lower symmetry was looked for, except any that an order of spins or orbitals brings, so the crystal may be unstable against one.", "The hull is built from a list of measured and predicted phases of these elements, in the same method. Most of those were relaxed by a learned potential and then loosely by DFT, which in a few left the potential's cell as it was.", "In our tests the cohesive energies of 22 transition metals missed by 0.4 eV per atom on average, and a compound carries its elements' errors in proportion.", "The states at the Fermi level are averaged over about 0.1 eV.", "A label such as Al1 counts that element's sites, in the structure's order.", "Our list of phases has no other structure of this formula, so none was compared.", "r²SCAN can give a metal moments that are too large, or that the real one lacks, and can choose the wrong order."], "values": {"formation_energy_eV_per_atom": -0.318, "energy_above_hull_meV_per_atom": 0, "cohesive_energy_eV_per_atom": 4.13, "band_gap_eV": 0.0, "states_at_fermi_level_per_eV_per_atom": 0.57, "unenhanced_sommerfeld_coefficient_mJ_per_K2_per_mol_of_atoms": 1.35, "density_g_per_cm3": 5.06, "volume_Å3_per_atom": 14.94, "magnetic_order": "ferrimagnetic", "kind_of_order_is_decided_in_this_method": true, "net_moment_μB_per_formula_unit": 0.92, "dimensions_of_bonding": 3, "is_polar": false, "nearest_neighbours_Å": {"Fe–Fe": 2.51, "Fe–Al": 2.54, "Eu–Al": 3.01}, "neighbours": {"Eu": "12 Al (4 at 3.01 and 8 at 3.20 Å) and 8 Fe at 3.35 Å", "Fe": "2 Fe at 2.51 Å, 8 Al (4 at 2.54 and 4 at 2.66 Å) and 2 Eu at 3.35 Å [icosahedron]", "Al1": "4 Fe at 2.66 Å, 9 Al (5 at 2.71 to 2.79 and 4 at 3.19 Å) and 1 Eu at 3.01 Å", "Al2": "4 Fe at 2.54 Å, 6 Al (2 at 2.71, 2 at 2.79 and 2 at 2.80 Å) and 2 Eu at 3.20 Å [distorted icosahedron]"}, "lowest_mixture_of_other_formulas": [{"formula": "EuFe2Al8", "space_group": "Pbam", "share_of_atoms": 0.677, "formation_energy_eV_per_atom": -0.318, "structure_is_from": "the Materials Project"}, {"formula": "Fe2Al", "space_group": "P-3m1", "share_of_atoms": 0.277, "formation_energy_eV_per_atom": -0.227, "structure_is_from": "Alexandria"}, {"formula": "EuAl2", "space_group": "Fd-3m", "share_of_atoms": 0.046, "formation_energy_eV_per_atom": -0.442, "structure_is_from": "the Materials Project"}], "energy_above_that_mixture_meV_per_atom": -20}, "structure": {"cell": {"a": 8.8, "c": 5.015}, "sites": [["Eu", "2a", 0, 0, 0], ["Fe", "8f", 0.25, 0.25, 0.25], ["Al", "8i", 0.3421, 0, 0], ["Al", "8j", 0.2747, 0.5, 0]], "relaxed_in": "r²SCAN", "before_relaxation": {"source": "a calculated one from the Materials Project", "space_group": "I4/mmm", "cell": {"a": 8.822, "c": 5.004}, "sites": [["Eu", "2a", 0, 0, 0], ["Fe", "8f", 0.25, 0.25, 0.25], ["Al", "8i", 0.3418, 0, 0], ["Al", "8j", 0.2728, 0.5, 0]]}}, "measured": ["The measured magnetic order of its Fe atoms is antiferromagnetic, with the Eu moments also ordered, from susceptibility and Mössbauer spectra, at low temperature (Felner and Nowik, Solid State Communications, 1978).", "The measured Néel temperature of its Fe atoms is 140 K, from susceptibility and Mössbauer spectra (Felner and Nowik, Solid State Communications, 1978).", "A real order can be non-collinear, or repeat over a longer distance than any of the few arrangements that are calculated."], "notes_on_the_results": {"notes": ["The formation energy is relative to distorted bcc Eu (antiferromagnetic in r²SCAN), ferromagnetic bcc Fe and fcc Al.", "The relaxed crystal is itself among the listed phases, one from the Materials Project, and the Materials Project or the COD lists a sample in its space group.", "r²SCAN puts Eu's filled 4f levels too high, which narrows the gap of a compound of divalent Eu or closes it, and its volume can be 5% too small. It also binds trivalent Eu too weakly, by about 0.6 eV for each Eu atom beyond its usual error, in our test against measurement. r²SCAN puts the magnetic metals Cr, Fe and Co too low in energy beside many of their compounds, so one that has been made can seem unstable, most of all where that element is among its competing phases. In our tests, the formation energies of CoSb, Co₂P, Zr₂Co, HfCo₂, FeGe, FeSi and Cr₃Si lay about 0.1 to 0.2 eV per atom above measured ones, but those of Pt's alloys with Cr or Fe (CrPt₃, FePt, FePt₃ and Fe₃Pt) lay about as far below."]}, "run_times": {"relaxation_and_ground_state": ["r²SCAN single point, 6 runs (13 atoms, spin-polarised): from 13 s (45 k-points) to 23 s (256 k-points, light settings) on 4 vCPUs (AMD EPYC), summing to 1.8 min.", "r²SCAN single point, 14 runs (spin-polarised): from 9 s (13 atoms, 180 k-points, light settings) to 55 s (13 atoms, 256 k-points, light settings) on 16 vCPUs (AMD EPYC), summing to 4.6 min.", "r²SCAN relaxation, 2 runs (13 atoms, 180 k-points, spin-polarised): 13 s (5 steps) and 14 s (6 steps) on 16 vCPUs (AMD EPYC).", "r²SCAN single point with band energies (13 atoms, 500 k-points, bands at 140 k-points, spin-polarised): 21 s on 16 vCPUs (AMD EPYC).", "Together these used 93 vCPU-minutes."]}}